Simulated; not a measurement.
{"formula": "Rb3BiPu3Se8", "space_group": "C2/m", "property": "magnetic ground state among collinear orders", "method": {"name": "r²SCAN+rVV10", "program": "dft", "known_error": "On compounds of Ce, Yb and the actinides in our tests, it told rightly whether a magnet has a net moment or is an antiferromagnet in 29 of 41, and gave moments to 30 of 43 that have no magnetic order."}, "notes": ["The moments are spins alone, and a site's is that within a sphere whose radius is about 0.4 of its atom's shortest bond.", "A label such as Pu1 counts that element's sites, in the structure's order.", "The values with spin–orbit coupling rest on a further run, with no atom moved and the spins started along c. All the others leave it out. A small change in an actinide's spin doesn't show that the coupling matters little.", "The polarisation is averaged over about 0.1 eV.", "A partly filled 5f shell has several states in r²SCAN, and a calculation can end in one that is up to 0.1 eV per atom above the lowest, with another gap and another ranking of the magnetic orders.", "The moments on plutonium are the spins alone, without the orbital moment, which opposes the spin and is usually as large or larger. The real moments on plutonium, and their order, may be quite different, or they may vanish. With five 5f electrons plutonium's real moment is about 1 μB at most, and with six it is zero, so a larger spin here doesn't mean a larger real moment.", "r²SCAN+rVV10 can give a metal moments that are too large, or that the real one lacks, and can choose the wrong order."], "caution": "Some of these results are doubtful; see the notes after them.", "values": {"magnetic_order": "ferromagnetic", "kind_of_order_is_decided_in_this_method": false, "net_moment_μB_per_formula_unit": 14.0, "magnetisation_T": 0.33, "site_moments_μB": {"Pu1": 4.47, "Pu2": 4.7, "Se1": -0.11, "Se2": -0.06, "Se3": -0.08}, "spin_polarisation_at_fermi_level_percent": 100, "whole_band_gap_of_the_insulating_spin_eV": 2.57, "with_spin_orbit": {"sizes_of_spin_moments_μB": {"Pu": {"from": 4.31, "to": 4.49}}, "net_spin_moment_μB_per_formula_unit": 13.57}, "without_it_on_the_same_k_points": {"sizes_of_spin_moments_μB": {"Pu": {"from": 4.47, "to": 4.7}}, "net_spin_moment_μB_per_formula_unit": 14.0}, "list_of_orders": [{"order": "spins opposed in none of the Pu1–Pu2 pairs at 4.23 Å, none of the Pu2–Pu2 pairs at 4.27 Å and all of the Pu1–Pu2 pairs at 8.34 Å", "energy_meV_per_magnetic_atom": 0.0}, {"order": "parallel spins", "energy_meV_per_magnetic_atom": 0}, {"order": "spins opposed in half of the Pu1–Pu2 pairs at 4.23 Å, all of the Pu2–Pu2 pairs at 4.27 Å and half of the Pu1–Pu2 pairs at 8.34 Å", "energy_meV_per_magnetic_atom": 27}, {"order": "spins opposed in all of the Pu1–Pu2 pairs at 4.23 Å, none of the Pu2–Pu2 pairs at 4.27 Å and none of the Pu1–Pu2 pairs at 8.34 Å", "energy_meV_per_magnetic_atom": 34}]}, "structure": {"cell": {"a": 14.611, "b": 8.544, "c": 9.327, "beta": 121.17}, "sites": [["Rb", "2a", 0, 0, 0], ["Rb", "4e", 0.25, 0.25, 0], ["Bi", "2d", 0, 0.5, 0.5], ["Pu", "2c", 0, 0, 0.5], ["Pu", "4f", 0.25, 0.25, 0.5], ["Se", "4i", 0.2296, 0, 0.6923], ["Se", "4i", 0.2634, 0, 0.2993], ["Se", "8j", 0.0181, 0.2446, 0.3041]], "relaxed_in": "r²SCAN+rVV10", "starting_structure": "a calculated one from the Alexandria database"}, "ground_state": {"method": "r²SCAN+rVV10", "program": "dft", "energy_above_hull_meV_per_atom": 11}, "notes_on_the_results": {"notes": ["By their coarse meshes of k-points, the list's energies can be several meV off.", "The magnetic order is undecided, since the lowest states are too close to rank with confidence. One of them has opposed spins and no net moment, and the values are for another.", "This is the lowest state found from seven collinear starts. The list's distances and energies, per Pu, are from rougher runs with fewer k-points, on the structure relaxed from parallel spins. With the full k-points, and relaxed only where that promised a gain, the best other state lies within 0.1 meV per Pu of it. The list leaves out further states, from +31 up.", "It is a half-metal, with its gap in the minority spin. r²SCAN puts the filled 5f levels of plutonium too high and the empty ones too low, which can close a gap, and then makes its magnetic order and spin polarisation unreliable.", "Spin–orbit coupling takes the ground state's density of states at the Fermi level from 0.50 to 0.84 per eV per atom. So large a change may come from a sharp peak, and is then unreliable."]}}